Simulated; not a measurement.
{"formula": "Co3(BO3)2", "space_group": "P2_12_12", "property": "refractive index and optical absorption", "method": {"name": "r²SCAN+U by independent particles, moved to HSE06's gap, without excitons, local fields, phonons or spin–orbit coupling", "program": "dft", "known_error": "We have no test on magnets, and in our tests on 54 other crystals with direct gaps over 1.2 eV, it missed the refractive index measured below the gap by 3% on average."}, "notes": ["In a magnet one shift for all transitions is crude, and those within an ion's own shell, which colour many such crystals, are missing.", "The onsets share the error of HSE06's gap. In our tests on 44 magnetic insulators of 3d metals, HSE06 missed the measured gap, mostly an edge of absorption, by 0.7 eV on average, and was usually too wide.", "The remaining notes are on the crystal's structure and ground state.", "The crystal's structure is within 0.1 Å of space group Pnnm.", "In our tests on oxides, the gap in r²SCAN with a U missed measured ones by 0.5 eV on average, and was about as often too wide as too narrow.", "r²SCAN+U can choose the wrong magnetic order, or give one to a crystal that really has none.", "With a U, an order of the d orbitals can distort a crystal far more than it really does."], "caution": "Some of these results are doubtful; see the notes after them.", "values": {"refractive_index_at_long_wavelengths": 1.85, "electronic_permittivity": 3.42, "refractive_index_at_589_nm": 1.88, "refractive_index_at_589_nm_by_polarisation": {"along a": 1.9, "along b": 1.87, "along c": 1.87}, "birefringence_at_long_wavelengths": 0.027, "birefringence_at_589_nm": 0.029, "abbe_number": 43, "onset_of_direct_absorption_at_1_per_μm_eV": 4.47, "onset_above_band_gap_eV": 0.23, "onset_of_direct_absorption_at_10_per_μm_eV": 5.62, "direct_absorption_at_589_nm_per_μm": 0, "efficiency_of_an_ideal_solar_cell_0.5_μm_thick_by_direct_absorption_percent": 0.0}, "measured": ["Measured on Co3(BO3)2 (Pnnm): refractive index 1.84 (at 589 nm, least principal value).", "Measured on Co3(BO3)2 (Pnnm): refractive index 1.89 (at 589 nm, greatest principal value)."], "structure": {"cell": {"a": 4.536, "b": 5.479, "c": 8.44}, "sites": [["Co", "2a", 0, 0, 0.061], ["Co", "2a", 0, 0, 0.4321], ["Co", "2b", 0, 0.5, 0.2519], ["B", "4c", 0.0412, 0.7458, 0.7493], ["O", "4c", 0.1936, 0.793, 0.6101], ["O", "4c", 0.1993, 0.7921, 0.8871], ["O", "4c", 0.2485, 0.8177, 0.2485]], "relaxed_in": "r²SCAN+U (U = 2.3 eV on Co)", "starting_structure": "a measured one from the Crystallography Open Database"}, "ground_state": {"method": "r²SCAN+U", "program": "dft", "energy_above_hull_meV_per_atom": 10, "magnetic_order": "antiferromagnetic"}, "notes_on_the_results": {"notes": ["Every transition is moved up by 1.04 eV, which makes the least direct gap 4.35 eV, as in HSE06. The band gap in HSE06 is 4.24 eV, and without phonons nothing is absorbed between the two.", "The transition across r²SCAN+U's least direct gap is forbidden or nearly so: its Kane energy 2|p|²/m is under 0.01 eV. No transition at that point up to 3.0 eV higher has a mean Kane energy of 1 eV.", "Some polarisation reaches 1 per μm at 4.37 eV, and at 4.55 eV all of them do, a spread of 0.17 eV. By axis, it is first reached at 4.37 eV along a, 4.47 eV along b and 4.55 eV along c.", "Up to 11 eV, the mean ε₂, smoothed, has peaks of 1.5 at 6.0 eV and 3.0 at 8.9 eV.", "The order of its spins splits polarisations that the given structure makes alike, so the spread of the onsets is unsure, and the birefringence may owe something to that order.", "The remaining notes are on the crystal's structure and ground state.", "The crystal's relaxation began in space group Pnnm with 22 atoms in the primitive cell, and didn't keep that symmetry."]}, "run_times": {"this_property": ["HSE06 single point with band energies (44 atoms, 12 k-points, bands at 3 k-points, spin-polarised): 44 min on 16 vCPUs (Intel Xeon).", "r²SCAN+U single point with independent-particle optics, 2 runs (44 atoms, 96 k-points, spin-polarised): 6.4 min (1 k-point for the optics, 121 empty bands) and 2.0 h (164 empty bands) on 16 vCPUs (Intel Xeon).", "Together these used 45 vCPU-hours."]}}